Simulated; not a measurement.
{"formula": "Ba2MgF6", "space_group": "P-3m1", "property": "effective masses", "method": {"name": "r²SCAN without spin–orbit coupling or phonons, as the bare bands' conductivity masses, averaged over each edge's carriers at 300 K", "program": "The DFT code and BoltzTraP2 26.3.1", "known_error": "In our tests against HSE06 with spin–orbit coupling, r²SCAN's mean masses were 8% off for the electrons of 12 semiconductors and 13% off for the holes of nine, which were mostly too light."}, "notes": ["A carrier's mass is the harmonic mean over directions.", "The distance to the next band is the least at one k-point, among the states within 0.1 eV of the edge.", "Coordinates of k are in the reciprocal axes of the conventional cell.", "The remaining notes are on the crystal's structure and ground state.", "The gap of a halide in r²SCAN is typically 25 to 35% too narrow, by our tests."], "values": {"electron_mass_mₑ": 1.0, "electron_masses_by_direction_mₑ": {"in the ab plane": 1.0, "along c": 0.96}, "electron_density_of_states_mass_mₑ": 2.5, "effective_density_of_conduction_states_at_300_K_per_cm3": 1e+20, "conduction_bottom_at": "near k = (0.03, 0.02, 0.35)", "distance_to_the_next_conduction_band_eV": 0.0, "hole_mass_mₑ": 2.5, "hole_masses_by_direction_mₑ": {"in the ab plane": 6.3, "along c": 1.1}, "hole_density_of_states_mass_mₑ": 3.6, "effective_density_of_valence_states_at_300_K_per_cm3": 1.7e+20, "valence_top_at": "Γ", "distance_to_the_next_valence_band_eV": 0.11}, "structure": {"cell": {"a": 5.747, "c": 4.491}, "sites": [["Ba", "2d", "1/3", "2/3", 0.2716], ["Mg", "1a", 0, 0, 0], ["F", "6i", 0.1696, 0.8304, 0.7684]], "relaxed_in": "r²SCAN", "starting_structure": "a calculated one from the Open Quantum Materials Database"}, "ground_state": {"method": "r²SCAN", "program": "dft", "energy_above_hull_meV_per_atom": 7, "magnetic_order": "none"}, "run_times": {"this_property": ["r²SCAN single point with band energies, 3 runs (9 atoms, 80 k-points): from 3 s (bands at 1 k-point) to 7 s (bands at 23 k-points) on 4 vCPUs (AMD EPYC), summing to 17 s.", "r²SCAN single point with band energies, 4 runs (9 atoms, 80 k-points): from 6 s (bands at 207 k-points) to 7 s (bands at 320 k-points) on 16 vCPUs (AMD EPYC), summing to 26 s.", "BoltzTraP2, band interpolation and Boltzmann transport (9 atoms, 10 bands, 461 irreducible k-points): 46 s on 4 vCPUs (Intel Xeon).", "Together these used 11 vCPU-minutes."]}}